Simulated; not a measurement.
{"formula": "HfRh4Zn2Sn", "space_group": "P4/mmm", "property": "optical response and colour of a metal", "method": {"name": "r²SCAN", "program": "dft", "known_error": "In our tests on 21 metals, its reflectance near 633 nm missed the measured one by 4 percentage points in the median, but by 19 to 28 in copper, TiN and AuAl₂, and in an earlier test by 38 in VN."}, "notes": ["The spectrum is that of independent particles, without local fields or spin–orbit coupling. The free electrons' damping isn't calculated, but taken as 0.1 eV. The transitions between bands are smeared by 0.1 eV, and their lifetimes, which would smooth peaks and dips, are left out.", "A reflectance is a flat surface's at normal incidence, and the colour is that of its mirror reflection in daylight. They and ε are means over polarisations. The film is free-standing and has that mean ε, and the sunlight is AM1.5G. The sphere is far smaller than the wavelength, and a value for a range is a mean over photon energy. The dip is the lowest clear local minimum from 390 to 750 nm, and its place is only rough.", "The lowest plasmon is taken as the first energy at which ε₁ rises through zero with an ε₂ under 2, or under 5 if that zero is sharp. The strongest peak of energy loss can lie far higher. Over 8 eV ε₁ often grazes zero, so the plasmon can be many eV wide, and another zero could have counted. Its energy hasn't been tested against measurement."], "structure": {"cell": {"a": 4.303, "c": 6.478}, "sites": [["Hf", "1a", 0, 0, 0], ["Rh", "4i", 0, 0.5, 0.2532], ["Zn", "1b", 0, 0, 0.5], ["Zn", "1c", 0.5, 0.5, 0], ["Sn", "1d", 0.5, 0.5, 0.5]], "relaxed_in": "r²SCAN", "starting_structure": "a calculated one from the Open Quantum Materials Database"}, "values": {"unscreened_plasma_energy_of_free_electrons_eV": 3.36, "least_unscreened_plasma_energy_over_polarisations_eV": 3.23, "polarisation_of_plasmon_and_onset": "along c", "lowest_plasmon_eV": 16.89, "interband_onset_eV": null, "reflectance_percent": {"450 nm": 51, "550 nm": 53, "633 nm": 49, "650 nm": 47}, "permittivity_at_633_nm": {"ε1": 14, "ε2": 21}, "dip_in_reflectance": {"wavelength_nm": 670, "reflectance_percent": 46}, "interband_ε2": {"0.5 eV": 43, "0.75 eV": 34, "1 eV": 23, "1.25 eV": 23, "1.5 eV": 22, "2 eV": 23, "3 eV": 15, "5 eV": 9.5}, "colour_CIELAB": {"L*": 78, "a*": -1, "b*": 2, "C*": 2}, "sunlight_absorbed_by_an_opaque_piece_percent": 47, "daylight_through_a_10_nm_film_percent": 19, "width_of_hyperbolic_range_eV": 0.0, "absorption_of_a_small_sphere_in_water_um2_per_um3": {"400 to 700 nm": 12, "700 to 1350 nm": 5.0}, "mean_interband_ε2_from_800_to_2500_nm": 30}, "ground_state": {"method": "r²SCAN", "program": "dft", "energy_above_hull_meV_per_atom": 0, "magnetic_order": "none"}, "notes_on_the_results": {"notes": ["The free electrons' plasma energy is 3.36 eV (3.2 across c and 3.6 along c). The plasmon is given for light polarised along c, where the crystal conducts best. That polarisation's ε₁ first rises through zero at 0.36 eV, but with an ε₂ of 47 that is too damped to count as a plasmon. The lowest zero that is sharp, or has little loss, is the plasmon at 16.89 eV.", "Up to 8 eV, the mean ε₂ of the transitions between bands has local peaks of 57 at 0.6 eV and 27 at 2.1 eV. For light polarised along c, the ε₂ of the transitions between bands is already over 1 at 0.3 eV, the lowest energy that is looked at, so no onset is given. A clear window, in which it stays under 1 just above the plasmon, is looked for only where the plasmon lies under 5 eV.", "At 633 nm, depending on the polarisation, it reflects 50% across c and 47% along c, a contrast of 3 points.", "Between 0.5 and 5 eV, a small sphere of it in water absorbs with its most prominent peak at 1.76 eV, where its cross-section for each volume is 7.1 μm² per μm³ and ε is 7.4 + 16i for the polarisation that absorbs most. By 5 eV that cross-section has risen further, to 41. The sphere's plasmon needs ε₁ near −3.5 and a small ε₂.", "From 2.56 eV to 3.61 eV, ε₁ is negative for one polarisation and positive for another, and that is the widest of several such stretches. But to count as hyperbolic it has to be larger in size than ε₂ in both, and no such range is 0.05 eV wide. Within that stretch it comes nearest at 2.74 eV, where ε is 2.4 + 17i across c and −2.7 + 19i along c."]}, "run_times": {"this_property": ["r²SCAN single point with independent-particle optics (8 atoms, 490 k-points, 62 empty bands, k·p interpolation between the k-points): 27 min on 4 vCPUs (AMD EPYC)."]}}